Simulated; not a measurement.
{"material": "amorphous Y₀.₇Al₀.₃O₁.₀₉N₀.₂₇ on monolayer WS₂", "family": "amorphous insulators on monolayer channels", "design": {"channel": "WS2", "host": "Y", "guest": "Al", "share": 0.3, "nitrogen": 0.2}, "what": "one cell of amorphous Y₀.₇Al₀.₃O₁.₀₉N₀.₂₇", "formula": "Al13Y31N12O48", "method": "Quenched from the melt with the learned potential PET-MAD, which also gave the vibrations, and relaxed with its cell in r²SCAN (our DFT code). The gap with vibrations is from one snapshot, so its difference from the gap at rest is noisy. A gap is at Γ. It passes over one filled level for every 20 anions, and up to as many empty ones that are spread over fewer than ten atoms. The optical permittivity is from r²SCAN in VASP.", "check_against_measurements": {"summary": "This method failed its check, against 20 barriers for holes by photoemission on MoS₂ and WS₂ of one or more layers. A change of insulator was 1.31 eV off (root mean square), where 0.5 was allowed and predicting no change gives 1.28. The values were 1.0 eV off, and the worst, one each of TiO₂ and ZnO, 2.5 eV. Three changes of channel on silica were 0.95 eV off, against 0.57. Six conduction edges by internal photoemission were from 0.4 eV too low to 1.4 eV too high. These figures are from before hydrogen was tethered to the anions in the melt. The channel's gap, which the barrier for electrons subtracts, is unchecked, as are the density, the permittivity and the bonds.", "properties": {}}, "caveats": ["By our own rule, a cell is partly crystallised if its cations' strongest Bragg peak is over half a perfect crystal's. Glassy ones have 0.15 to 0.4 of it, and some lie between.", "The hybrid's gaps of these glasses can miss those of real films by about 2 eV either way. Silica's is 9.9 eV against a measured 8.9 (Afanas'ev and Stesmans, 2000)."], "quench_ps": 13.8, "partly_crystallised": false, "density_g_cm3": 4.567, "optical_permittivity_zz": 3.984, "gap_ev": {"r2scan": 3.11, "hse06": 3.889, "dielectric_dependent_pbe0": 4.619, "dielectric_dependent_pbe0_with_vibrations": 4.486}, "cations": {"Al": {"anions_around": 4.0, "median_bond_angstrom": 1.81}, "Y": {"anions_around": 6.226, "median_bond_angstrom": 2.315}}, "largest_force_left_ev_angstrom": 0.037, "structure_from_learned_potential": {"lattice_angstrom": [[11.402, 0.0, 0.0], [0.0, 11.402, 0.0], [0.0, 0.0, 11.402]], "sites_fractional": [["O", 0.7985, 0.8223, 0.5932], ["O", 0.8802, 0.3773, 0.9478], ["O", 0.3502, 0.1294, 0.8211], ["Y", 0.2695, 0.0245, 0.9672], ["O", 0.7488, 0.5113, 0.5069], ["O", 0.5199, 0.4127, 0.3704], ["Y", 0.9145, 0.2517, 0.1181], ["Y", 0.8987, 0.5426, 0.8381], ["Y", 0.5532, 0.5923, 0.3147], ["O", 0.2547, 0.4759, 0.0378], ["Y", 0.3503, 0.315, 0.3981], ["O", 0.6874, 0.2388, 0.4216], ["N", 0.0791, 0.1772, 0.0139], ["Y", 0.741, 0.2522, 0.866], ["Y", 0.339, 0.0496, 0.2541], ["O", 0.4757, 0.0175, 0.5806], ["Al", 0.3519, 0.5044, 0.1549], ["Y", 0.6134, 0.3758, 0.5537], ["O", 0.2709, 0.4431, 0.2682], ["O", 0.3006, 0.6475, 0.6673], ["Al", 0.3738, 0.5618, 0.5541], ["Al", 0.8829, 0.4536, 0.5512], ["Y", 0.0729, 0.5318, 0.3376], ["O", 0.9959, 0.7322, 0.7447], ["N", 0.9378, 0.3209, 0.4713], ["N", 0.0016, 0.5606, 0.5335], ["Y", 0.2963, 0.7671, 0.3009], ["O", 0.9126, 0.1549, 0.8045], ["O", 0.8485, 0.6609, 0.9915], ["N", 0.8966, 0.1355, 0.2829], ["Al", 0.8323, 0.9461, 0.5026], ["O", 0.4051, 0.3831, 0.8238], ["O", 0.471, 0.1571, 0.3499], ["O", 0.4119, 0.6604, 0.4364], ["Y", 0.0173, 0.8013, 0.2427], ["O", 0.8801, 0.8755, 0.3673], ["Al", 0.8351, 0.2644, 0.3607], ["N", 0.5909, 0.1236, 0.9055], ["O", 0.6482, 0.5606, 0.1452], ["Al", 0.3327, 0.9748, 0.5336], ["N", 0.1414, 0.7109, 0.3889], ["O", 0.8024, 0.1217, 0.0214], ["O", 0.4101, 0.6463, 0.1801], ["Y", 0.8295, 0.6825, 0.4406], ["Y", 0.7542, 0.9968, 0.2653], ["Al", 0.8031, 0.8118, 0.0011], ["Al", 0.565, 0.1233, 0.4773], ["O", 0.2577, 0.7276, 0.8703], ["O", 0.6532, 0.7323, 0.3839], ["O", 0.62, 0.1081, 0.1679], ["Y", 0.0791, 0.7611, 0.9293], ["O", 0.9163, 0.3991, 0.7008], ["Y", 0.1024, 0.3914, 0.5933], ["Y", 0.1925, 0.2918, 0.1378], ["N", 0.6804, 0.0003, 0.4562], ["N", 0.0326, 0.4253, 0.1516], ["O", 0.7826, 0.3508, 0.2344], ["Y", 0.5795, 0.6309, 0.7584], ["O", 0.4692, 0.4079, 0.1133], ["O", 0.9372, 0.871, 0.0693], ["O", 0.1603, 0.9465, 0.28], ["O", 0.4993, 0.7934, 0.6963], ["Y", 0.0661, 0.0828, 0.3803], ["Al", 0.5702, 0.501, 0.0283], ["O", 0.1761, 0.4038, 0.7699], ["O", 0.2128, 0.1988, 0.303], ["O", 0.4032, 0.8944, 0.8776], ["Y", 0.2805, 0.5331, 0.8486], ["O", 0.4748, 0.242, 0.5617], ["Al", 0.8485, 0.7836, 0.7339], ["Y", 0.4801, 0.7949, 0.0357], ["O", 0.1101, 0.2141, 0.6825], ["Y", 0.0421, 0.2932, 0.8564], ["O", 0.2265, 0.0811, 0.5212], ["O", 0.7071, 0.2599, 0.6779], ["O", 0.3862, 0.9076, 0.4036], ["Y", 0.3275, 0.2768, 0.6914], ["Y", 0.5575, 0.8423, 0.5014], ["O", 0.341, 0.1664, 0.0849], ["N", 0.2838, 0.4259, 0.5395], ["Y", 0.8404, 0.5285, 0.142], ["O", 0.1267, 0.6839, 0.1159], ["Y", 0.9522, 0.0269, 0.9449], ["O", 0.2656, 0.8844, 0.6465], ["O", 0.1172, 0.9497, 0.8693], ["O", 0.5113, 0.5266, 0.6218], ["O", 0.8351, 0.8749, 0.8573], ["O", 0.0751, 0.5614, 0.9157], ["Y", 0.4606, 0.2616, 0.9561], ["Al", 0.66, 0.0477, 0.029], ["Y", 0.5049, 0.0149, 0.7752], ["Al", 0.3421, 0.7913, 0.7526], ["O", 0.3529, 0.9063, 0.1235], ["Al", 0.109, 0.5367, 0.0659], ["Y", 0.1226, 0.7052, 0.581], ["O", 0.763, 0.6532, 0.756], ["N", 0.6652, 0.8828, 0.0547], ["O", 0.6269, 0.3861, 0.9462], ["Y", 0.1132, 0.0271, 0.6769], ["Y", 0.8788, 0.1957, 0.6201], ["O", 0.5064, 0.6138, 0.9377], ["Y", 0.5985, 0.2824, 0.2453], ["N", 0.9153, 0.6316, 0.2785], ["N", 0.9614, 0.0255, 0.5571]]}, "structure_after_r2scan": {"lattice_angstrom": [[11.28, -0.259, 0.107], [-0.259, 11.327, 0.393], [0.107, 0.393, 11.527]], "sites_fractional": [["O", 0.8039, 0.8218, 0.5993], ["O", 0.8813, 0.3785, 0.9716], ["O", 0.3562, 0.1697, 0.8156], ["Y", 0.293, 0.0254, 0.9487], ["O", 0.723, 0.517, 0.5858], ["O", 0.5374, 0.4036, 0.3687], ["Y", 0.9147, 0.2563, 0.1293], ["Y", 0.8755, 0.5491, 0.8566], ["Y", 0.5541, 0.587, 0.303], ["O", 0.2598, 0.4812, 0.0388], ["Y", 0.3329, 0.2737, 0.4109], ["O", 0.6776, 0.2155, 0.4226], ["N", 0.0696, 0.1893, 0.0233], ["Y", 0.7476, 0.2682, 0.8695], ["Y", 0.3439, 0.0386, 0.2366], ["O", 0.4915, 0.0031, 0.567], ["Al", 0.3739, 0.4924, 0.1396], ["Y", 0.6117, 0.3566, 0.5407], ["O", 0.3247, 0.391, 0.2498], ["O", 0.2491, 0.6036, 0.6422], ["Al", 0.3483, 0.5498, 0.5326], ["Al", 0.8631, 0.4566, 0.5879], ["Y", 0.0448, 0.5148, 0.3609], ["O", 0.9943, 0.7357, 0.7459], ["N", 0.8955, 0.3392, 0.489], ["N", 0.9802, 0.5699, 0.5512], ["Y", 0.2965, 0.7563, 0.2891], ["O", 0.9, 0.1613, 0.825], ["O", 0.8677, 0.6739, 0.0044], ["N", 0.9014, 0.1386, 0.3002], ["Al", 0.8359, 0.9435, 0.4977], ["O", 0.4294, 0.4288, 0.828], ["O", 0.4661, 0.1419, 0.3559], ["O", 0.4106, 0.6552, 0.4244], ["Y", 0.0192, 0.7871, 0.2407], ["O", 0.9091, 0.8779, 0.3758], ["Al", 0.8279, 0.2591, 0.3707], ["N", 0.5857, 0.1511, 0.921], ["O", 0.657, 0.5741, 0.1328], ["Al", 0.3419, 0.9771, 0.5204], ["N", 0.142, 0.6883, 0.3819], ["O", 0.8001, 0.1198, 0.0452], ["O", 0.4124, 0.639, 0.1726], ["Y", 0.8252, 0.6826, 0.4611], ["Y", 0.7743, 0.9867, 0.2452], ["Al", 0.802, 0.8173, 0.0088], ["Al", 0.5829, 0.083, 0.4464], ["O", 0.266, 0.7461, 0.8531], ["O", 0.6511, 0.7087, 0.3969], ["O", 0.6091, 0.0931, 0.1804], ["Y", 0.0773, 0.7659, 0.9151], ["O", 0.8996, 0.3965, 0.731], ["Y", 0.101, 0.4186, 0.6187], ["Y", 0.1933, 0.2882, 0.1434], ["N", 0.688, 0.9681, 0.4306], ["N", 0.0397, 0.4307, 0.1725], ["O", 0.7754, 0.346, 0.2404], ["Y", 0.5792, 0.5802, 0.7456], ["O", 0.4976, 0.4112, 0.0859], ["O", 0.9088, 0.889, 0.1037], ["O", 0.1687, 0.9284, 0.2695], ["O", 0.4791, 0.7439, 0.6815], ["Y", 0.0641, 0.0531, 0.3748], ["Al", 0.5925, 0.5247, 0.0068], ["O", 0.1906, 0.4005, 0.7848], ["O", 0.2102, 0.1724, 0.2948], ["O", 0.4293, 0.9275, 0.8398], ["Y", 0.2808, 0.5542, 0.8486], ["O", 0.4625, 0.2323, 0.5881], ["Al", 0.8486, 0.7926, 0.7435], ["Y", 0.4866, 0.7998, 0.0101], ["O", 0.0831, 0.2241, 0.6815], ["Y", 0.0376, 0.3039, 0.8667], ["O", 0.2372, 0.0858, 0.5114], ["O", 0.6898, 0.2221, 0.6876], ["O", 0.3829, 0.9001, 0.397], ["Y", 0.3473, 0.332, 0.6906], ["Y", 0.5413, 0.8129, 0.498], ["O", 0.3369, 0.1673, 0.076], ["N", 0.2582, 0.4101, 0.5132], ["Y", 0.8439, 0.5298, 0.1526], ["O", 0.1245, 0.6941, 0.1026], ["Y", 0.9563, 0.0353, 0.9612], ["O", 0.2702, 0.8852, 0.6368], ["O", 0.1244, 0.9656, 0.871], ["O", 0.474, 0.4875, 0.6053], ["O", 0.8627, 0.879, 0.8681], ["O", 0.0757, 0.5608, 0.9195], ["Y", 0.4505, 0.2774, 0.9536], ["Al", 0.6494, 0.0546, 0.0367], ["Y", 0.5231, 0.0996, 0.7381], ["Al", 0.3642, 0.8211, 0.7477], ["O", 0.361, 0.9089, 0.0989], ["Al", 0.1149, 0.5421, 0.0706], ["Y", 0.1147, 0.7163, 0.5742], ["O", 0.7495, 0.6725, 0.7838], ["N", 0.6611, 0.8873, 0.0463], ["O", 0.6713, 0.4568, 0.8965], ["Y", 0.1248, 0.0414, 0.6722], ["Y", 0.8851, 0.1883, 0.6347], ["O", 0.5061, 0.6287, 0.929], ["Y", 0.5884, 0.2759, 0.2427], ["N", 0.8995, 0.6242, 0.2967], ["N", 0.9641, 0.0261, 0.5631]]}, "run_times": ["r²SCAN and HSE06 on the channel in our DFT code, 2 runs (3 to 12 atoms): 22 to 28 s each on 16 vCPUs (AMD EPYC, Intel Xeon).", "melt, quench and vibrations of the glass with PET-MAD, 6 runs (104 atoms): 1,314 to 2,002 s each on 4 vCPUs (AMD EPYC, Intel Xeon).", "r²SCAN relaxation of the glass in our DFT code, 6 runs (104 atoms): 103 to 409 s each on 16 vCPUs (AMD EPYC, Intel Xeon).", "levels of the glass in our DFT code, once with HSE06 and twice with dielectric-dependent PBE0, 6 runs (104 atoms): 169 to 601 s each on 16 vCPUs (AMD EPYC, Intel Xeon).", "melt and quench of the film with PET-MAD, 16 runs (130 atoms): 887 to 4,078 s each on 4 vCPUs (AMD EPYC, Intel Xeon).", "relaxation of the sheet on the film with PET-MAD and D3, 16 runs (166 atoms): 434 to 767 s each on 4 vCPUs (AMD EPYC).", "r²SCAN+rVV10 relaxation of the stack in our DFT code, 16 runs (166 atoms): 81 to 273 s each on 16 vCPUs (AMD EPYC, Intel Xeon)."]}